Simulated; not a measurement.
{"formula": "Ca2Pd3InGa4", "space_group": "P-4m2", "property": "relaxed structure and formation energy", "method": {"name": "r²SCAN", "program": "dft", "known_error": "On alloys and other crystals with few anions or none in our tests, it missed measured formation enthalpies by 0.05 eV per atom and volumes by 1.5% on average. Its competing phases and elements may have used any of our builds. Put on one zero, their energies agreed within 0.13 meV per atom in nine of ten, but about one magnetic run in fifty ended in another state."}, "notes": ["A learned potential took the relaxation's first steps, and DFT finished it. No distortion of lower symmetry was looked for, except any that an order of spins or orbitals brings, so the crystal may be unstable against one.", "The hull is built from a list of measured and predicted phases of these elements, in the same method. Most of those were relaxed by a learned potential and then loosely by DFT, which in a few left the potential's cell as it was.", "In our tests the cohesive energies of 22 transition metals missed by 0.4 eV per atom on average, and a compound carries its elements' errors in proportion.", "The states at the Fermi level are averaged over about 0.1 eV.", "A label such as Pd1 counts that element's sites, in the structure's order.", "Our list of phases has no other structure of this formula, so none was compared."], "values": {"formation_energy_eV_per_atom": -0.662, "energy_above_hull_meV_per_atom": 53, "cohesive_energy_eV_per_atom": 3.68, "band_gap_eV": 0.0, "states_at_fermi_level_per_eV_per_atom": 0.46, "unenhanced_sommerfeld_coefficient_mJ_per_K2_per_mol_of_atoms": 1.09, "density_g_per_cm3": 6.69, "volume_Å3_per_atom": 19.68, "magnetic_order": "none", "dimensions_of_bonding": 3, "is_polar": false, "nearest_neighbours_Å": {"Pd–Ga": 2.47, "In–Ga": 2.68, "Ca–Ga": 3.22}, "neighbours": {"Ca": "8 Ga (4 at 3.22 and 4 at 3.39 Å), 6 Pd (4 at 3.25 and 2 at 3.55 Å) and 2 In at 3.55 Å", "Pd1": "4 Ga at 2.68 Å, 4 In at 2.99 Å and 4 Ca at 3.55 Å [distorted cuboctahedron]", "Pd2": "5 Ga (1 at 2.47 and 4 at 2.53 Å) and 4 Ca at 3.25 Å", "In": "4 Ga at 2.68 Å, 4 Pd at 2.99 Å and 4 Ca at 3.55 Å [distorted cuboctahedron]", "Ga1 and Ga2": "4 Pd at 2.53 Å, 4 Ga at 2.99 Å and 4 Ca at 3.39 Å [distorted cuboctahedron]", "Ga3": "3 Pd (1 at 2.47 and 2 at 2.68 Å), 2 In at 2.68 Å and 4 Ca at 3.22 Å"}, "lowest_mixture_of_other_formulas": [{"formula": "CaPdGa3", "space_group": "Cmcm", "share_of_atoms": 0.5, "formation_energy_eV_per_atom": -0.653, "structure_is_by_analogy": true}, {"formula": "CaPd3Ga2", "space_group": "Imma", "share_of_atoms": 0.3, "formation_energy_eV_per_atom": -0.818, "structure_is_from": "our own calculations"}, {"formula": "CaPdIn2", "space_group": "Cmcm", "share_of_atoms": 0.2, "formation_energy_eV_per_atom": -0.715, "structure_is_from": "the Materials Project"}], "energy_above_that_mixture_meV_per_atom": 53}, "structure": {"cell": {"a": 4.229, "c": 11.004}, "sites": [["Ca", "2g", 0, 0.5, 0.2588], ["Pd", "1a", 0, 0, 0], ["Pd", "2g", 0, 0.5, 0.6261], ["In", "1b", 0.5, 0.5, 0], ["Ga", "1c", 0.5, 0.5, 0.5], ["Ga", "1d", 0, 0, 0.5], ["Ga", "2g", 0, 0.5, 0.8504]], "relaxed_in": "r²SCAN", "before_relaxation": {"source": "a calculated one from the Alexandria database", "space_group": "P-4m2", "cell": {"a": 4.223, "c": 11.312}, "sites": [["Ca", "2g", 0, 0.5, 0.259], ["Pd", "1a", 0, 0, 0], ["Pd", "2g", 0, 0.5, 0.6286], ["In", "1b", 0.5, 0.5, 0], ["Ga", "1c", 0.5, 0.5, 0.5], ["Ga", "1d", 0, 0, 0.5], ["Ga", "2g", 0, 0.5, 0.8491]]}}, "notes_on_the_results": {"notes": ["The formation energy is relative to fcc Ca, fcc Pd (ferromagnetic in r²SCAN, unlike the real metal; the moments lower that metal by about 10 meV per Pd atom), tetragonal In and α-Ga.", "No lower state came from starting with parallel or opposed spins."]}, "run_times": {"relaxation_and_ground_state": ["The learned potential PET-MAD, first guess at the structure, which DFT may not use (10 atoms): 13 s on 4 vCPUs (Intel Xeon).", "r²SCAN single point, 9 runs (10 atoms): from 13 s (216 k-points, light settings) to 32 s (196 k-points, spin-polarised, light settings) on 4 vCPUs (AMD EPYC), summing to 3.3 min.", "r²SCAN single point, 3 runs (20 atoms, spin-polarised, light settings): from 13 s (98 k-points) to 24 s (108 k-points) on 16 vCPUs (AMD EPYC), summing to 50 s.", "r²SCAN relaxation (10 atoms, 196 k-points, 4 steps): 29 s on 4 vCPUs (AMD EPYC).", "r²SCAN relaxation (10 atoms, 432 k-points, 5 steps): 14 s on 16 vCPUs (AMD EPYC).", "r²SCAN single point with band energies (10 atoms, 256 k-points, bands at 121 k-points): 19 s on 16 vCPUs (AMD EPYC).", "Together these used 38 vCPU-minutes."]}}